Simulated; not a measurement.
{"formula": "Ag3Sc(AsO4)2", "space_group": "C2/m", "property": "electronic permittivity and Born charges", "method": {"name": "HSE06 perturbation theory, with the ions held, on the structure from r²SCAN", "program": "dft", "known_error": "In our tests of HSE06 on 19 crystals without moments, the electronic permittivity was typically 2% from the measured one, and at worst 35% too low."}, "notes": ["The indices and the reflectance, at normal incidence, hold well below the gap and above the vibrations, and the polarisability is by Clausius and Mossotti's relation. A single permittivity is a mean over directions, and the single index and the reflectance follow from the mean electronic permittivity. The principal indices are listed lowest first, and the birefringence is their spread.", "Tensors have x along a and y in the plane of a and b, and a Born tensor is that of the atom at its site's listed position, with a row for each direction of the field. An element's sites are numbered in the structure's order.", "The remaining notes are on the crystal's structure and ground state.", "r²SCAN puts Cu's and Ag's filled d levels too high, so such a compound's gap is typically 0.8 to 1.5 eV too narrow, and can close."], "caution": "Some of these results are doubtful; see the notes after them.", "values": {"electronic_permittivity": 3.71, "refractive_index": 1.93, "principal_refractive_indices": [1.907, 1.922, 1.951], "birefringence": 0.044, "reflectance_below_the_gap": 0.1, "electronic_polarisability_Å3_per_formula_unit": 21.2, "electronic_permittivity_tensor": [[3.78, 0, -0.04], [0, 3.64, 0], [-0.04, 0, 3.71]], "born_charges_e": [{"site": "Ag1", "mean": 1.34, "tensor": [[1.63, 0, 0], [0, 1.02, 0], [0.11, 0, 1.36]]}, {"site": "Ag2", "mean": 1.39, "tensor": [[1.37, 0, -0.28], [0, 1.17, 0], [-0.22, 0, 1.62]]}, {"site": "Sc", "mean": 4.27, "tensor": [[4.44, 0, 0.74], [0, 4.57, 0], [-0.41, 0, 3.81]]}, {"site": "As", "mean": 3.76, "tensor": [[3.81, 0, 0.01], [0, 3.92, 0], [0.17, 0, 3.55]]}, {"site": "O1", "mean": -2.03, "tensor": [[-2.74, 0, 0.55], [0, -1.24, 0], [0.8, 0, -2.12]]}, {"site": "O2", "mean": -1.73, "tensor": [[-1.61, 0, -0.32], [0, -1.32, 0], [-0.34, 0, -2.26]]}, {"site": "O3", "mean": -2.09, "tensor": [[-1.93, -0.52, -0.17], [-0.49, -2.66, -0.47], [-0.13, -0.45, -1.68]]}]}, "structure": {"cell": {"a": 9.068, "b": 5.736, "c": 7.207, "beta": 94.28}, "sites": [["Ag", "2a", 0, 0, 0], ["Ag", "4i", 0.3265, 0, 0.8006], ["Sc", "2c", 0, 0, 0.5], ["As", "4i", 0.3407, 0, 0.2904], ["O", "4i", 0.2281, 0, 0.4659], ["O", "4i", 0.2403, 0, 0.0852], ["O", "8j", 0.0442, 0.2647, 0.7003]], "relaxed_in": "r²SCAN", "starting_structure": "a calculated one, made by putting other elements into a structure from the Materials Project or the Crystallography Open Database and relaxing it with the learned potential PET-OMat"}, "ground_state": {"method": "r²SCAN", "program": "dft", "energy_above_hull_meV_per_atom": 17, "magnetic_order": "none"}, "notes_on_the_results": {"notes": ["Where the gap without exact exchange is narrow or closed, as it is here, HSE06's electronic permittivity can be far off.", "The structure's stability wasn't tested in HSE06. In r²SCAN a vibration at Γ is imaginary, at 21i cm⁻¹."]}, "run_times": {"this_property": ["HSE06 single point (14 atoms, 30 k-points): 15 s on 16 vCPUs (Intel Xeon).", "HSE06 DFPT permittivity and Born charges with their ground state (14 atoms, 30 k-points, further k-points of its own for the field's response): 2.2 min on 16 vCPUs (Intel Xeon).", "Together these used 39 vCPU-minutes."]}}